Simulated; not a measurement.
{"formula": "Sc3AlB4", "space_group": "Pmmm", "property": "orbital make-up of the electronic states", "method": {"name": "r²SCAN, with Löwdin's projections of the states", "program": "our DFT code", "known_error": "In our tests on 61 crystals, our DFT code and VASP agreed within 0.05 eV on a centre and 1 point on a share nine times in ten, but another choice of orbitals often changes a share by 10 to 60% of itself, and typically moves a centre by 0.1 eV, or by 0.3 for an early metal's d and 0.7 for a metal's p."}, "notes": ["Our DFT code projects the states on free atoms' orbitals, made orthogonal by Löwdin's method, and our own script averages over energy, so counts and shares are approximate.", "A shell's centre is the mean energy of the middle 80% of its filled states, over all its element's atoms, and its marks are the means around their 10% and 90% points. Its count includes its share of the bonds, so a formally empty shell has one too.", "Energies are from the Fermi level, and states are counted down to −17 eV. A shell may have gaps between its marks, so its centre is a mean and needn't be a level. Weight in a distant band can pull a mark far out, and the centre too.", "Densities of states are of both spins, and are converged to about 5%, except beside narrow peaks and in dips. Those at the Fermi level are averaged over about 0.1 eV, so beside a steep edge they take in its tail.", "The rest of the states lies in shells that aren't named, such as most elements' outer s, or in no orbital, as between the atoms. Most metals' empty p shells aren't projected on, so their neighbours' counts and shares take in part of that weight.", "The d shell of Sc is wide enough to take in part of the neighbours' states, so its weight in the filled states and at the Fermi level can be too high."], "values": {"filled_shells": {"Sc 3d": {"electrons_per_atom": 1.9, "centre_eV": -2.25, "lower_mark_eV": -6.9, "upper_mark_eV": -0.4}, "Al 3p": {"electrons_per_atom": 2.3, "centre_eV": -2.58, "lower_mark_eV": -6.4, "upper_mark_eV": -0.9}, "B 2p": {"electrons_per_atom": 2.6, "centre_eV": -3.52, "lower_mark_eV": -7.9, "upper_mark_eV": -1.1}}, "states_at_the_fermi_level_per_eV_per_atom": 0.26, "mean_states_per_eV_per_atom_in_ranges_from_the_fermi_level": {"−1.5 to 0 eV": 0.39, "−0.3 to 0 eV": 0.3, "0 to 0.3 eV": 0.26, "0 to 1.5 eV": 0.28}, "shares_at_the_fermi_level_percent": {"Sc 3d": 67, "B 2p": 23, "Al 3p": 5, "the rest": 6}, "states_at_the_fermi_level_per_eV_per_atom_of_its_element": {"Sc 3d": 0.46, "Al 3p": 0.11, "B 2p": 0.12}}, "structure": {"cell": {"a": 3.159, "b": 3.566, "c": 8.635}, "sites": [["Sc", "1a", 0, 0, 0], ["Sc", "2s", 0.5, 0, 0.3093], ["Al", "1g", 0, 0.5, 0.5], ["B", "2r", 0, 0.5, 0.2054], ["B", "2t", 0.5, 0.5, 0.1057]], "relaxed_in": "r²SCAN", "starting_structure": "a calculated one from the Open Quantum Materials Database"}, "ground_state": {"method": "r²SCAN", "program": "our DFT code", "energy_above_hull_meV_per_atom": 36, "magnetic_order": "none"}, "notes_on_the_results": {"notes": ["Within 1.5 eV of the Fermi level the density of states, per eV and atom and averaged over about 0.1 eV, is highest (0.57) at −1.40 eV. Within 1.5 eV of the Fermi level it is lowest (0.21) at +0.65 eV."]}, "run_times": {"this_property": ["Our DFT code, r²SCAN single point with density of states (8 atoms, 440 k-points, 3,024-point k-mesh for the density of states): 11 s on 16 vCPUs (AMD EPYC)."]}}